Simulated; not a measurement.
{"material": "amorphous SiO₂/largely crystalline HfO₂ with an oxide layer of 75% V and 25% Dy", "family": "dipole layers between amorphous silica and largely crystalline hafnia", "design": {"dopant": "V", "codopant": "Dy", "share": 25}, "added_cations_1e14_per_cm2": {"Dy": 1.81, "V": 5.44}, "method": "Learned potentials made this structure. NEP89 quenched the two films, and PET-MAD relaxed them, and then, with every mass set to 25 u, melted the middle of the stack at 5000 K, held it at 3200 K for 4.5 ps, cooled it to 1400 K in 9 ps and then to 100 K, and relaxed it. r²SCAN in our DFT code at 500 eV (PAW, Γ point, dipole correction) then relaxed it for up to 12 steps, towards 0.12 eV/Å. Atoms tagged 0 stayed where the potentials put them, and those tagged 2 moved as one body. The undoped stacks' and crystalline oxides' values were calculated beforehand in our DFT code, with the same PAW files. A threshold shift is the vacuum step of a blank, which is the same stack with a layer of HfO₂, less this stack's. The learned potential is poor for open 4f shells, so it melted Y in place of Dy, and only the DFT relaxation tells the two apart. There Dy is trivalent, with its 4f electrons held in the core, so their levels are left out of the gap.", "check_against_measurements": "This method missed its check: for six elements, differences between mean shifts were 0.32 V off, where 0.25 was allowed and predicting no change gives 0.44. That supports a large change's direction, and not its size. The other quantities are unchecked. Measured with Dy alone, in other stacks: about −0.25 V from a 1 nm cap, of which an unknown share reached the interface (Van Elshocht et al., Journal of Vacuum Science and Technology B 27, 209, 2009). No measured shift was compared for V.", "limits": "There is no silicon channel, gate metal or fixed charge, and the layer was put at the interface by hand. The potentials have no explicit long-range electrostatics. PET-MAD's energies favour large dipoles more than r²SCAN's do, so it probably exaggerates differences between layers. The slab's free faces can set its gap. The melt's height is fixed by an assumed volume for each oxide, which the added thickness mostly repeats.", "note": "This is one small glass. Its step scatters from glass to glass by 0.6 to 1.2 V, depending on the layer, so only the mean of many is a prediction. A state's shares are as our DFT code divides it among the atoms, and another division would give other shares.", "caution": "Some of these results are doubtful; see the notes after them.", "zero_of_the_shifts": "The blank only adds HfO₂ to HfO₂, which should shift nothing, yet its vacuum step lies 0.26 ± 0.05 V from that of the stack with no layer, for an unknown cause. So the zero of these shifts is unsure by about that much, and those from the blank were mostly more negative than the measured ones. This layer's mean shift is negative from the blank and positive from the stack with no layer, so the calculation doesn't show which way it moves a threshold.", "threshold_shift_of_all_cells_V": {"mean": -0.246, "standard_error": 0.07, "cells": 124, "mean_from_the_stack_with_no_layer": 0.017}, "r2SCAN": {"vacuum_step_hafnia_less_silica_eV": -1.793, "slab_gap_eV": 2.961, "highest_filled_state_shares": {"Si": 0.0, "O": 0.95, "Hf": 0.04, "V": 0.02, "Dy": 0.0}, "lowest_empty_state_shares": {"Si": 0.0, "O": 0.25, "Hf": 0.02, "V": 0.72, "Dy": 0.0}, "threshold_shift_V": 0.942, "largest_force_left_eV_per_angstrom": 0.057, "dopants": {"Dy": {"effective_coordination_number": 5.54, "oxygen_bond_angstrom": 2.262, "share_of_its_oxygens_on_Si": 0.25, "share_of_its_oxygens_on_Hf": 0.67}, "V": {"effective_coordination_number": 3.66, "oxygen_bond_angstrom": 1.707, "share_of_its_oxygens_on_Si": 0.1, "share_of_its_oxygens_on_Hf": 0.52}}, "Si_O_Si_bridges": 46, "oxygens_on_one_Si": 4, "O_O_bonds": 0}, "structure_from_the_learned_potentials": {"cell_angstrom": [10.5, 10.5, 30.0], "elements": "Si O Si O O O O O O Si O O O O Si Si O Si O Si O O O O Si O Si Si O O Si O O Si Si Si O O O Si O Si O O O Si Si Si Si O O O O O O O O O O O Si Si O O Si O O Si O O O O O O O Hf Hf O O Hf O O O Hf O O Hf O Hf O O Hf O Hf O O Hf Hf O O Hf O O Hf O O O O Hf Hf Hf O O O O O Hf O Hf O O O O O O O O Hf Hf O O O Hf Hf Hf O O O O O O Hf Hf O V O O O O V V O V O O O V Dy O O V O O O O Dy O O O O", "tags": "00010100001101010001111001111001111101100101001000011001000111011110001111212111112121212121211111221211212122221112212222211211122122121222122211111111111111111111111111", "positions_angstrom": [[9.522, 5.212, 6.533], [1.116, 10.161, 7.744], [8.882, 2.516, 6.526], [1.574, 9.937, 11.781], [2.77, 6.05, 5.7], [8.497, 3.174, 12.726], [8.828, 3.955, 5.749], [6.67, 3.954, 9.099], [2.35, 8.626, 5.818], [1.227, 9.735, 6.154], [0.389, 7.631, 12.567], [8.98, 5.782, 12.813], [7.623, 1.512, 6.259], [4.538, 8.35, 10.109], [9.323, 7.994, 6.473], [3.416, 4.436, 9.263], [2.025, 3.406, 5.438], [4.542, 7.228, 8.984], [2.175, 1.933, 7.489], [2.793, 0.369, 11.227], [8.807, 1.446, 10.628], [0.838, 1.879, 9.637], [2.607, 1.925, 11.63], [5.944, 7.46, 8.165], [6.15, 8.318, 6.785], [4.151, 10.243, 11.846], [9.368, 7.199, 12.153], [10.181, 8.077, 9.547], [2.824, 0.289, 9.598], [8.635, 5.38, 7.901], [1.447, 2.0, 6.032], [7.288, 9.886, 10.875], [6.161, 2.243, 11.074], [7.076, 9.266, 12.392], [9.094, 4.453, 13.701], [1.523, 2.816, 10.808], [1.71, 0.561, 5.311], [4.26, 3.103, 9.507], [5.776, 8.276, 12.404], [3.375, 7.465, 6.269], [9.518, 6.581, 5.69], [9.24, 2.86, 11.272], [7.717, 8.217, 6.365], [4.27, 5.767, 9.638], [3.365, 7.484, 7.894], [2.111, 4.739, 6.414], [1.55, 8.304, 11.668], [8.258, 4.146, 8.876], [6.875, 0.624, 7.425], [3.033, 4.495, 7.71], [9.944, 7.774, 7.979], [6.779, 10.466, 13.469], [0.263, 3.044, 11.772], [5.924, 9.937, 6.877], [8.842, 2.826, 8.124], [9.769, 9.601, 9.946], [4.935, 7.755, 5.814], [0.576, 4.932, 6.913], [10.242, 9.147, 5.784], [1.215, 7.916, 10.1], [8.439, 0.01, 9.907], [5.801, 2.657, 9.578], [5.98, 1.523, 8.418], [9.291, 7.102, 10.519], [4.388, 8.624, 11.683], [8.958, 4.13, 10.32], [8.367, 8.345, 12.67], [1.67, 0.915, 8.641], [10.326, 1.927, 6.154], [8.086, 10.448, 8.27], [2.113, 4.207, 10.23], [3.038, 7.828, 12.138], [9.995, 5.578, 19.291], [4.894, 8.85, 15.251], [1.383, 4.607, 24.685], [6.425, 10.285, 15.715], [8.388, 6.052, 23.155], [10.067, 1.104, 18.967], [8.355, 0.959, 20.998], [10.317, 7.348, 20.446], [7.155, 1.797, 15.477], [1.353, 1.037, 21.033], [6.632, 2.216, 22.679], [10.12, 2.224, 20.581], [1.377, 2.164, 24.622], [6.087, 4.008, 19.781], [3.132, 3.459, 24.261], [2.383, 5.428, 14.96], [6.633, 3.466, 24.265], [7.646, 4.078, 17.612], [4.886, 9.858, 24.681], [2.985, 2.292, 20.486], [10.13, 7.459, 22.664], [3.177, 7.596, 20.447], [6.602, 1.166, 18.948], [7.651, 8.663, 15.259], [8.35, 10.427, 19.003], [4.923, 10.245, 19.317], [6.636, 10.186, 22.868], [8.389, 9.864, 24.679], [6.708, 2.313, 20.561], [3.136, 4.93, 22.869], [0.501, 9.561, 17.086], [6.429, 7.549, 20.613], [10.133, 10.185, 22.858], [4.718, 1.175, 15.608], [3.131, 2.209, 22.673], [8.507, 3.478, 20.517], [4.886, 0.801, 23.159], [10.136, 8.713, 24.247], [1.384, 0.798, 23.146], [10.125, 2.213, 22.668], [1.154, 3.44, 20.221], [3.184, 0.93, 19.08], [8.225, 10.252, 16.996], [8.384, 2.171, 24.631], [4.886, 6.048, 23.158], [2.459, 2.802, 15.412], [3.138, 8.711, 24.251], [6.646, 7.464, 22.673], [3.14, 7.458, 22.669], [3.138, 10.182, 22.861], [4.88, 4.61, 24.689], [1.192, 4.6, 17.156], [1.468, 8.661, 20.722], [1.386, 7.416, 24.617], [4.888, 1.317, 20.978], [1.595, 5.067, 19.065], [8.066, 5.037, 19.328], [8.396, 7.42, 24.63], [6.635, 4.937, 22.876], [9.59, 8.953, 19.56], [8.384, 0.805, 23.153], [1.385, 6.044, 23.151], [4.898, 5.055, 18.444], [4.879, 2.166, 24.635], [8.303, 6.534, 20.969], [4.891, 7.417, 24.628], [8.386, 4.614, 24.686], [10.135, 4.931, 22.865], [4.84, 6.333, 21.056], [6.641, 8.714, 24.257], [10.132, 3.46, 24.257], [1.387, 9.858, 24.672], [4.29, 8.305, 16.726], [7.975, 4.369, 14.865], [3.291, 6.217, 18.91], [4.734, 8.89, 20.828], [3.415, 3.825, 19.292], [9.19, 9.16, 15.777], [0.986, 7.959, 16.86], [4.748, 3.825, 16.833], [4.227, 2.787, 15.528], [4.871, 3.338, 14.08], [9.738, 10.088, 14.628], [0.054, 4.247, 14.312], [8.061, 3.156, 16.182], [1.33, 10.122, 19.157], [6.56, 6.367, 18.958], [9.553, 2.683, 16.378], [1.447, 4.27, 15.464], [1.518, 6.144, 20.951], [6.868, 9.221, 19.662], [5.455, 9.683, 17.421], [3.423, 8.873, 18.649], [6.438, 2.136, 13.159], [4.938, 6.82, 16.995], [2.566, 7.979, 16.195], [10.15, 7.527, 15.858], [0.992, 7.291, 18.441]]}, "structure_after_r2SCAN": {"cell_angstrom": [10.5, 10.5, 30.0], "elements": "Si O Si O O O O O O Si O O O O Si Si O Si O Si O O O O Si O Si Si O O Si O O Si Si Si O O O Si O Si O O O Si Si Si Si O O O O O O O O O O O Si Si O O Si O O Si O O O O O O O Hf Hf O O Hf O O O Hf O O Hf O Hf O O Hf O Hf O O Hf Hf O O Hf O O Hf O O O O Hf Hf Hf O O O O O Hf O Hf O O O O O O O O Hf Hf O O O Hf Hf Hf O O O O O O Hf Hf O V O O O O V V O V O O O V Dy O O V O O O O Dy O O O O", "tags": "00010100001101010001111001111001111101100101001000011001000111011110001111212111112121212121211111221211212122221112212222211211122122121222122211111111111111111111111111", "positions_angstrom": [[9.522, 5.212, 6.533], [1.116, 10.161, 7.744], [8.882, 2.516, 6.526], [1.53, 9.898, 11.778], [2.77, 6.05, 5.7], [8.457, 3.154, 12.682], [8.828, 3.955, 5.749], [6.67, 3.954, 9.099], [2.35, 8.626, 5.818], [1.227, 9.735, 6.154], [0.335, 7.583, 12.555], [8.851, 5.786, 12.814], [7.623, 1.512, 6.259], [4.494, 8.353, 10.102], [9.323, 7.994, 6.473], [3.41, 4.437, 9.264], [2.025, 3.406, 5.438], [4.542, 7.228, 8.984], [2.175, 1.933, 7.489], [2.75, 0.338, 11.241], [8.791, 1.427, 10.616], [0.828, 1.879, 9.627], [2.572, 1.897, 11.643], [5.944, 7.46, 8.165], [6.15, 8.318, 6.785], [4.101, 10.206, 11.867], [9.309, 7.178, 12.133], [10.155, 8.054, 9.551], [2.806, 0.282, 9.612], [8.635, 5.38, 7.901], [1.447, 2.0, 6.032], [7.243, 9.874, 10.841], [6.146, 2.228, 11.061], [7.019, 9.237, 12.346], [9.001, 4.436, 13.663], [1.513, 2.805, 10.807], [1.71, 0.561, 5.311], [4.255, 3.103, 9.496], [5.739, 8.224, 12.364], [3.375, 7.465, 6.269], [9.518, 6.581, 5.69], [9.233, 2.838, 11.249], [7.717, 8.217, 6.365], [4.269, 5.766, 9.639], [3.365, 7.484, 7.894], [2.111, 4.739, 6.414], [1.508, 8.265, 11.67], [8.258, 4.146, 8.876], [6.875, 0.624, 7.425], [3.033, 4.495, 7.71], [9.944, 7.774, 7.979], [6.678, 10.423, 13.423], [0.248, 3.02, 11.767], [5.924, 9.937, 6.877], [8.842, 2.826, 8.124], [9.747, 9.574, 9.961], [4.935, 7.755, 5.814], [0.576, 4.932, 6.913], [10.242, 9.147, 5.784], [1.184, 7.879, 10.102], [8.424, -0.011, 9.903], [5.794, 2.658, 9.569], [5.98, 1.523, 8.418], [9.247, 7.073, 10.501], [4.338, 8.59, 11.681], [8.97, 4.122, 10.312], [8.328, 8.346, 12.633], [1.67, 0.915, 8.641], [10.326, 1.927, 6.154], [8.086, 10.448, 8.27], [2.11, 4.196, 10.234], [2.996, 7.786, 12.135], [9.745, 5.42, 19.221], [4.645, 8.751, 15.152], [1.099, 4.443, 24.585], [6.209, 10.153, 15.646], [8.104, 5.888, 23.055], [9.774, 0.946, 18.87], [8.072, 0.792, 20.899], [10.033, 7.194, 20.362], [7.055, 1.658, 15.444], [1.064, 0.877, 20.934], [6.347, 2.052, 22.579], [9.84, 2.066, 20.481], [1.092, 1.999, 24.522], [5.864, 3.841, 19.644], [2.848, 3.295, 24.161], [2.377, 5.334, 14.838], [6.349, 3.302, 24.165], [7.761, 3.724, 17.608], [4.602, 9.693, 24.581], [2.696, 2.135, 20.386], [9.846, 7.295, 22.564], [2.888, 7.457, 20.36], [6.326, 0.999, 18.86], [7.392, 8.521, 15.179], [8.069, 10.261, 18.931], [4.64, 10.088, 19.229], [6.352, 10.022, 22.768], [8.105, 9.7, 24.579], [6.434, 2.151, 20.462], [2.852, 4.766, 22.769], [0.184, 9.379, 17.01], [6.16, 7.367, 20.506], [9.848, 10.021, 22.758], [4.574, 1.086, 15.569], [2.847, 2.045, 22.574], [8.231, 3.325, 20.496], [4.602, 0.636, 23.059], [9.852, 8.548, 24.147], [1.1, 0.633, 23.047], [9.841, 2.049, 22.568], [0.868, 3.258, 20.058], [2.9, 0.792, 18.984], [7.962, 10.081, 16.927], [8.1, 2.007, 24.531], [4.602, 5.884, 23.058], [2.348, 2.724, 15.323], [2.853, 8.547, 24.152], [6.362, 7.3, 22.573], [2.856, 7.293, 22.569], [2.854, 10.018, 22.761], [4.596, 4.445, 24.589], [1.053, 4.597, 17.01], [1.183, 8.516, 20.638], [1.101, 7.252, 24.517], [4.607, 1.155, 20.88], [1.324, 4.93, 18.972], [7.826, 4.849, 19.248], [8.112, 7.256, 24.53], [6.351, 4.772, 22.776], [9.317, 8.792, 19.474], [8.1, 0.64, 23.053], [1.101, 5.879, 23.051], [4.62, 4.953, 18.416], [4.595, 2.002, 24.535], [8.029, 6.37, 20.882], [4.607, 7.252, 24.528], [8.101, 4.45, 24.586], [9.851, 4.766, 22.765], [4.568, 6.146, 20.929], [6.357, 8.55, 24.157], [9.847, 3.296, 24.157], [1.103, 9.693, 24.572], [4.023, 8.199, 16.621], [7.902, 4.24, 14.839], [2.998, 6.1, 18.822], [4.46, 8.719, 20.734], [3.158, 3.707, 19.258], [8.944, 8.994, 15.709], [0.717, 7.792, 16.778], [4.596, 3.718, 16.813], [4.112, 2.705, 15.473], [4.812, 3.253, 14.056], [9.508, 9.945, 14.588], [-0.013, 4.267, 14.219], [8.072, 2.945, 16.083], [1.045, 9.97, 19.054], [6.33, 6.189, 18.839], [9.574, 2.441, 16.085], [1.382, 4.223, 15.342], [1.245, 5.992, 20.859], [6.587, 9.046, 19.576], [5.194, 9.531, 17.337], [3.128, 8.748, 18.553], [6.418, 2.105, 13.137], [4.657, 6.719, 16.924], [2.288, 7.858, 16.103], [9.89, 7.347, 15.768], [0.708, 7.159, 18.37]]}, "notes_on_the_results": {"known_limit": "Where our DFT code holds a lanthanide's 4f shell in the core, it uses pslibrary's PAW files with an added f projector. That projector was set by agreement with VASP, so a repeat in VASP isn't wholly independent. "}, "run_times": ["melt and quench of 2 cells with the learned potential PET-MAD, 64 runs (170 atoms): 2,067 to 5,485 s each on 4 vCPUs (AMD EPYC, Intel Xeon).", "r²SCAN relaxation in our DFT code, 127 runs (170 atoms): 118 to 1,572 s each on 16 vCPUs (AMD EPYC, Intel Xeon).", "HSE06 single point in our DFT code, 4 runs (170 atoms): 917 to 1,765 s each on 16 vCPUs (AMD EPYC, Intel Xeon)."]}